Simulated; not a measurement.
{"material": "R-3m As(0001) on I4/mmm In(101)", "family": "joints between two conductors", "design": {"substrate": "In", "film": "As", "fit": 1}, "method": "One abrupt interface between two stoichiometric slabs in vacuum, at 0 K, with the film strained to the substrate. Indices are on the axes of each space group's standard setting. Each crystal was relaxed beforehand in r²SCAN+rVV10 in VASP. The learned potential PET-MAD ranked its faces and endings, and with D3 chose the arrangement, and but for magnetic metals and some other magnets set the film's thinning and inner displacements and each slab's far face, which DFT holds as they are. r²SCAN+rVV10 in our DFT code (PAW, 480 eV, dipole correction) relaxed up to 6 Å on each side of the interface, and the same atoms of each slab alone, for up to three pairs of endings. The values are those of the pair with the highest work of separation less the cost of its two cuts, which is the potential's less what the bare slabs gain in DFT.", "check_against_measurements": {"summary": "The works were compared with published values for 30 pairs. The 6 pairs of solid elements, whose values rest on estimated surface energies, were 0.27 J/m² off (root mean square), but the 24 of a metal on a carbide, nitride or boride, mostly measured as liquid drops and then raised by 28% (the median by which the solid metals' calculated surface energies exceed their liquids' measured surface tensions), were 1.3 J/m² too high on average, and their differences hardly beat predicting none (1.15 against 1.26 J/m²). The work functions of 41 faces, nearly all of elements, were 0.31 eV off, and 0.11 eV too low on average. Works between other compounds, and the distance, are unchecked. About a fifth of the library was added after this comparison: most of its magnets, ordered alloys and semimetals, every crystal of over 24 atoms, and those with Pr, Nd or a noble gas.", "properties": {"work of separation": {"bar": "missed, with an error in a change of 1.18 J/m², against a bar of 0.45 and 1.44 for predicting no change", "least_change_taken_as_resolved": "1.45 J/m²"}, "contact potential": {"bar": "missed, with an error in a change of 0.41 eV, against a bar of 0.30 and 0.82 for predicting no change", "least_change_taken_as_resolved": "0.45 eV"}}}, "warnings": ["Nothing tests how far the two crystals would react in time, or whether this interface could be grown. Other faces, endings or oxygen contents can give very different values."], "caution": "Some of these results are doubtful; see the notes after them.", "substrate": {"formula": "In", "space_group": "I4/mmm", "face": "(101)", "cells_in_the_ending": 1, "outer_planes_before_relaxing": "In, In at 2.7 Å", "bare_work_function_eV": 4.0}, "film": {"formula": "As", "space_group": "R-3m", "face": "(0001)", "cells_in_the_ending": 1, "outer_planes_before_relaxing": "As, As at 1.3 Å", "note": "The lattice lengths are the unstrained crystal's, and the bare levels the strained film's.", "bare_work_function_eV": 4.42}, "fit": "7 cells of As(0001) on 9 of In(101), with [5-4-10] along [010], in 85.8 Å² and 101 atoms; the film is strained by +0.2% and −0.4% in the plane and +0.7% along its normal", "values": {"work_of_separation_J_per_m2": 0.58, "shortest_distance_across_A": 2.97, "contact_potential_eV": 0.43}, "standard_errors": {}, "definitions": {"work_of_separation_J_per_m2": "The energy to part the interface into two relaxed slabs, with the film still strained.", "shortest_distance_across_A": "The shortest distance between an atom of the substrate and one of the film.", "contact_potential_eV": "The film's work function less the substrate's, on the bare faces that join."}, "search": ["the learned potential PET-MAD, with D3's dispersion, relaxed 32 placings, and has a work of separation of 0.49 J/m² for this one", "As ends, before relaxing and in one cell of its face, in As, As at 1.3 Å"], "other_endings": [], "bonding": "shortest distance across 2.97 Å (As–In, the film's atom first); contacts within 1.17 times their covalent radii and 0.7 Å of both atoms' shortest: As–In 2.3 per nm² at 2.97–3.05 Å", "structure": {"cell_A": [[9.921, 0.0, 0.0], [4.96, 8.646, 0.0], [0.0, 0.0, 40.32]], "symbols": "In In In In In In In In In In In In In In In In In In In In In In In In In In In In In In In In In In In In In In In In In In In In In As As As As As As As As As As As As As As As As As As As As As As As As As As As As As As As As As As As As As As As As As As As As As As As As As As As As As As As As", "substrate_atoms": 45, "positions_from_the_learned_potential_A": [[1.65, 1.05, 7.35], [3.31, 0.06, 10.06], [3.31, 1.97, 12.69], [1.67, 1.03, 15.38], [4.97, 8.54, 18.06], [3.31, 3.93, 7.35], [4.96, 2.95, 10.06], [4.96, 4.85, 12.69], [3.25, 3.87, 15.31], [11.46, 2.92, 18.05], [4.96, 6.81, 7.35], [6.61, 5.83, 10.06], [6.61, 7.73, 12.69], [5.0, 6.7, 15.32], [3.33, 5.76, 18.05], [4.96, 1.05, 7.35], [6.61, 0.06, 10.06], [6.61, 1.97, 12.69], [4.94, 0.96, 15.37], [3.28, 0.03, 18.18], [6.61, 3.93, 7.35], [8.27, 2.95, 10.06], [8.27, 4.85, 12.69], [6.56, 3.79, 15.32], [4.88, 2.92, 18.05], [8.27, 6.81, 7.35], [9.92, 5.83, 10.06], [9.92, 7.73, 12.69], [8.22, 6.81, 15.38], [6.7, 5.66, 18.05], [8.27, 1.05, 7.35], [9.92, 0.06, 10.06], [9.92, 1.97, 12.69], [8.38, 1.0, 15.32], [6.67, 0.15, 18.05], [9.92, 3.93, 7.35], [11.57, 2.95, 10.06], [11.57, 4.85, 12.69], [9.89, 4.03, 15.33], [8.3, 2.91, 17.96], [11.57, 6.81, 7.35], [13.23, 5.83, 10.06], [13.23, 7.73, 12.69], [11.62, 6.84, 15.32], [10.03, 5.91, 18.06], [1.24, 0.45, 32.97], [6.91, 7.04, 31.68], [7.6, 4.98, 29.36], [1.22, 0.46, 28.08], [6.89, 7.04, 25.77], [7.6, 4.99, 24.47], [1.22, 0.46, 22.25], [6.88, 7.03, 20.92], [5.49, 5.39, 32.97], [6.2, 3.34, 31.68], [6.89, 1.28, 29.36], [5.47, 5.4, 28.08], [6.18, 3.34, 25.77], [6.88, 1.28, 24.47], [5.48, 5.39, 22.27], [6.16, 3.34, 20.94], [12.58, 7.86, 32.97], [3.36, 5.81, 31.68], [4.06, 3.75, 29.36], [12.56, 7.87, 28.08], [3.35, 5.81, 25.77], [4.06, 3.75, 24.48], [12.55, 7.9, 22.27], [3.34, 5.81, 21.0], [11.87, 4.16, 32.97], [2.65, 2.1, 31.68], [3.35, 0.04, 29.36], [11.85, 4.16, 28.08], [2.64, 2.1, 25.77], [3.34, 0.05, 24.48], [11.82, 4.16, 22.27], [2.62, 2.11, 20.92], [9.03, 6.63, 32.97], [9.74, 4.57, 31.68], [10.44, 2.51, 29.36], [9.02, 6.63, 28.08], [9.73, 4.57, 25.77], [10.43, 2.51, 24.47], [9.01, 6.64, 22.25], [9.71, 4.59, 20.94], [8.33, 2.92, 32.97], [9.03, 0.86, 31.68], [4.77, 7.45, 29.36], [8.31, 2.93, 28.08], [9.02, 0.87, 25.77], [4.76, 7.46, 24.48], [8.3, 2.93, 22.26], [9.02, 0.87, 20.95], [4.78, 1.69, 32.97], [10.45, 8.28, 31.68], [11.15, 6.22, 29.36], [4.76, 1.69, 28.08], [10.43, 8.28, 25.77], [11.14, 6.22, 24.48], [4.76, 1.7, 22.25], [10.44, 8.3, 20.92]], "relaxed_positions_A": [[1.65, 1.05, 7.35], [3.31, 0.06, 10.06], [3.31, 1.97, 12.69], [1.78, 1.06, 15.33], [4.68, 8.42, 18.01], [3.31, 3.93, 7.35], [4.96, 2.95, 10.06], [4.96, 4.85, 12.69], [3.43, 3.93, 15.25], [11.12, 2.68, 18.03], [4.96, 6.81, 7.35], [6.61, 5.83, 10.06], [6.61, 7.73, 12.69], [5.08, 6.81, 15.25], [3.0, 5.59, 17.95], [4.96, 1.05, 7.35], [6.61, 0.06, 10.06], [6.61, 1.97, 12.69], [5.08, 1.06, 15.28], [3.06, -0.18, 18.1], [6.61, 3.93, 7.35], [8.27, 2.95, 10.06], [8.27, 4.85, 12.69], [6.77, 3.93, 15.25], [4.54, 2.74, 18.0], [8.27, 6.81, 7.35], [9.92, 5.83, 10.06], [9.92, 7.73, 12.69], [8.38, 6.85, 15.28], [6.32, 5.58, 17.95], [8.27, 1.05, 7.35], [9.92, 0.06, 10.06], [9.92, 1.97, 12.69], [8.4, 1.04, 15.3], [6.38, -0.1, 17.96], [9.92, 3.93, 7.35], [11.57, 2.95, 10.06], [11.57, 4.85, 12.69], [10.04, 3.93, 15.28], [7.87, 2.76, 18.0], [11.57, 6.81, 7.35], [13.23, 5.83, 10.06], [13.23, 7.73, 12.69], [11.69, 6.81, 15.24], [9.68, 5.66, 17.95], [1.24, 0.43, 32.93], [6.9, 7.01, 31.64], [7.6, 4.96, 29.32], [1.22, 0.43, 28.04], [6.89, 7.02, 25.73], [7.6, 4.95, 24.43], [1.19, 0.47, 22.11], [6.87, 7.06, 20.78], [5.49, 5.37, 32.93], [6.2, 3.31, 31.64], [6.89, 1.25, 29.32], [5.47, 5.37, 28.04], [6.18, 3.31, 25.73], [6.89, 1.25, 24.44], [5.46, 5.41, 22.14], [6.15, 3.35, 20.83], [12.58, 7.84, 32.93], [3.36, 5.78, 31.64], [4.06, 3.72, 29.32], [12.56, 7.84, 28.04], [3.35, 5.78, 25.73], [4.06, 3.72, 24.44], [12.52, 7.9, 22.14], [3.32, 5.82, 20.89], [11.87, 4.13, 32.93], [2.65, 2.07, 31.64], [3.35, 0.02, 29.32], [11.85, 4.13, 28.04], [2.64, 2.08, 25.73], [3.35, 0.02, 24.45], [11.82, 4.16, 22.13], [2.6, 2.11, 20.78], [9.03, 6.6, 32.93], [9.74, 4.54, 31.64], [10.43, 2.49, 29.32], [9.01, 6.6, 28.04], [9.72, 4.55, 25.73], [10.44, 2.48, 24.45], [8.97, 6.63, 22.13], [9.69, 4.58, 20.85], [8.32, 2.9, 32.93], [9.03, 0.84, 31.64], [4.76, 7.43, 29.32], [8.3, 2.9, 28.04], [9.02, 0.84, 25.73], [4.77, 7.42, 24.45], [8.26, 2.95, 22.16], [8.99, 0.88, 20.82], [4.78, 1.66, 32.93], [10.45, 8.25, 31.64], [11.14, 6.19, 29.32], [4.76, 1.66, 28.04], [10.43, 8.25, 25.73], [11.14, 6.19, 24.45], [4.73, 1.71, 22.13], [10.4, 8.3, 20.84]], "largest_force_eV_per_A": 0.036}, "notes_on_the_results": {"warnings": ["As has few states at its Fermi level, which its faces, strain or doping can therefore move, and it's calculated without spin–orbit coupling.", "The calculated cell of In differs in shape from its measured one by over 5%, so the fit and the strains may not be the real crystal's."]}, "run_times": ["structure search with the learned potential PET-MAD and D3 (101 atoms): 111 s on 16 vCPUs (AMD EPYC).", "r²SCAN+rVV10 relaxation of a slab in our DFT code, 3 runs (45 to 101 atoms): 25 to 295 s each on 16 vCPUs (AMD EPYC).", "r²SCAN+rVV10 single point of a slab in our DFT code (101 atoms): 493 s on 60 vCPUs (Intel Xeon).", "r²SCAN+rVV10 single point of a slab in our DFT code, 2 runs (45 to 56 atoms): 182 to 206 s each on 16 vCPUs (AMD EPYC)."]}